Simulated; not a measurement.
{"formula": "HfRhIr2", "space_group": "P4/mmm", "property": "Mössbauer parameters", "of": {"nucleus": "193Ir"}, "method": {"name": "r²SCAN", "program": "dft", "known_error": "These runs use's own PAW data, which differ from the ground state's."}, "notes": ["Spin–orbit coupling is left out, which can move the gradients at and beside Hf and Ir. In our tests it moved some heavy elements' by next to nothing, and Bi's in Bi₂Se₃ by over half."], "structure": {"cell": {"a": 3.925, "c": 3.95}, "sites": [["Hf", "1a", 0, 0, 0], ["Rh", "1c", 0.5, 0.5, 0], ["Ir", "2e", 0, 0.5, 0.5]], "relaxed_in": "r²SCAN", "starting_structure": "a calculated one from the Alexandria database"}, "values": {"sites": {"Ir": {"isomer_shift_mm_per_s": 0.76, "quadrupole_splitting_mm_per_s": -0.82, "Vzz_1e21_V_per_m2": -5.11, "asymmetry": 0.54, "Vzz_axis": "at right angles to c"}}}, "ground_state": {"method": "r²SCAN", "program": "dft", "energy_above_hull_meV_per_atom": 0, "magnetic_order": "none"}, "notes_on_the_results": {"notes": ["The parameters are for atoms at rest. Velocities are for the γ ray of 73 keV. The splitting has the sign of eQVzz, for the ground level's tabulated quadrupole moment Q of +751 mb (Stone, IAEA, INDC(NDS)-0833, 2021).", "By Löwdin's projections in the DFT code, Ir's d orbitals hold 7.92 electrons, and dxy + dx²−y² − (dxz + dyz)/2 − dz² is +0.08, with z along the axis of Vzz. These counts move charge from anions to cations, so they compare only between sites with like neighbours, and to about 0.03 electron. A positive imbalance makes Vzz more positive, but uneven p orbitals, which aren't counted, often outweigh it.", "The isomer shift is against Ir metal, from the density at the nucleus by a straight line that is fitted to the measured shifts of 7 sites. So few sites make the known error itself unsure, and five of them are complex ions, which we calculated in salts of our own choice."]}, "run_times": {"this_property": ["r²SCAN single point with electric field gradients (4 atoms, 16,000 k-points): 99 s on 4 vCPUs (Intel Xeon).", "r²SCAN single point with electric field gradients on a coarser k-mesh as a check (4 atoms, 6,300 k-points): 44 s on 4 vCPUs (Intel Xeon).", "r²SCAN single point (4 atoms, 3,528 k-points): 25 s on 4 vCPUs (AMD EPYC).", "Together these used 11 vCPU-minutes."]}}